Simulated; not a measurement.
{"formula": "Bi7Ta3O18", "space_group": "C2/m", "property": "point defect", "of": {"defect": "O vacancy", "site": ["O", "8j", 0.1902, 0.2038, 0.921]}, "method": {"name": "r²SCAN supercell at one k-point, searched from several starting structures in PBEsol, corrected for its size, and set against HSE06's band edges, with the energies of the states that are stable or nearly so from a larger supercell of 224 atoms", "program": "VASP 6.6.1, with our DFT code for the band edges and the permittivity, and pydefect 0.10.1 for the correction", "known_error": "Seven anion vacancies' levels were 0.6 eV from measured ones on average; formation energies were 0.5 eV off for Schottky and Frenkel pairs, nearly all in halides, and a like calculation of neutral oxygen vacancies was 0.8 eV off; those tests had no larger supercell."}, "notes": ["The remaining notes are on the crystal's structure and ground state.", "With spin–orbit coupling a gap in r²SCAN is usually too narrow, so it needn't be nearer the real one than the gap without."], "caution": "Some of these results are doubtful; see the notes after them.", "structure": {"cell": {"a": 32.29, "b": 7.612, "c": 6.66, "beta": 93.68}, "sites": [["Bi", "4i", 0.0514, 0, 0.1481], ["Bi", "4i", 0.1467, 0, 0.8189], ["Bi", "4i", 0.2482, 0, 0.5236], ["Bi", "4i", 0.3387, 0, 0.1873], ["Bi", "4i", 0.4441, 0, 0.9041], ["Bi", "8j", 0.1454, 0.2476, 0.3386], ["Ta", "4e", 0.25, 0.25, 0], ["Ta", "8j", 0.0563, 0.2498, 0.6154], ["O", "4h", 0, 0.2228, 0.5], ["O", "4i", 0.0686, 0, 0.5549], ["O", "4i", 0.1159, 0, 0.1639], ["O", "4i", 0.1689, 0, 0.5078], ["O", "4i", 0.2652, 0, 0.9594], ["O", "4i", 0.3169, 0, 0.5115], ["O", "4i", 0.3811, 0, 0.9289], ["O", "4i", 0.4516, 0, 0.3316], ["O", "8j", 0.0515, 0.1981, 0.8923], ["O", "8j", 0.0719, 0.2887, 0.3142], ["O", "8j", 0.1191, 0.2904, 0.642], ["O", "8j", 0.1902, 0.2038, 0.921], ["O", "8j", 0.2396, 0.2012, 0.2851]], "relaxed_in": "r²SCAN", "starting_structure": "a calculated one from the Materials Project"}, "values": {"host_band_gap_eV": 3.54, "stable_charges": [2, 0], "further_charges_may_be_stable": true, "transition_levels": [{"charges": "+2/0", "above_valence_band_eV": 2.54, "below_conduction_band_eV": 1.0}], "formation_energy_with_fermi_level_at_valence_band_top_eV": {"+2": -3.08, "+1": -0.27, "0": 2.0}, "formation_energy_with_fermi_level_in_mid_gap_eV": 0.46, "growth_for_these_energies": {"favours_the_defect": "most", "chemical_potentials_from_elements_at_0_K_eV": {"O": -2.16}, "in_equilibrium_with": ["elemental Bi", "solid Bi₃TaO₇ (structure by analogy)", "solid Bi₄Ta₂O₁₁ from the Materials Project"]}, "opposite_growth": {"chemical_potentials_from_elements_at_0_K_eV": {"O": -1.1}, "in_equilibrium_with": ["O₂ gas at 1000 K and 1 bar"], "adds_to_formation_energy_eV": 1.06}, "capture_of_a_carrier": {"charge_before": 0, "captures": "hole", "zero_phonon_line_eV": 2.26, "relaxation_energy_eV": 0.99, "mean_phonon_energy_meV": 37, "huang_rhys_factor": null, "classical_barrier_to_nonradiative_capture_eV": 0.41, "emission_peak_if_radiative_eV": 1.27, "emission_width_at_300_K_eV": 0.57}}, "ground_state": {"method": "r²SCAN", "program": "our DFT code", "energy_above_hull_meV_per_atom": 4, "magnetic_order": "none"}, "notes_on_the_results": {"notes": ["The perfect crystal gains by a distortion that a defect or a carrier set off in another calculation, so it is probably unstable at 0 K, and these numbers are for the undistorted form.", "Charges from +2 to 0 were calculated, in a supercell of 112 atoms whose images lie 10.1 Å apart. There, at one mean-value k-point, away from Γ, VASP relaxed 21 defect structures with PBEsol, and then, with r²SCAN, the best at each charge that the defect held. A relaxation stops, often at its first step in the second functional, once it is predicted to gain under 4 meV more in the first or 8 meV in the second, and that gain is counted. One that runs out of steps may have up to 50 meV left. The size correction (after Kumagai and Oba) uses a static permittivity taken as 53 to 111 by axis. In our DFT code's perturbation theory with r²SCAN a polar vibration is too near zero in frequency to fix the permittivity, and that vibration is taken as real and very soft. Each of three sites of O had its own search through the charges. The numbers here are for the site O12, on which the defect costs least in r²SCAN, to within 0.1 eV, in mid-gap. Of the 13 sites that O has, only three were calculated.", "Aligned by the mean electrostatic potential, HSE06's valence-band top lies 0.46 eV below r²SCAN's, and its conduction-band bottom 0.22 eV above r²SCAN's, whose gap is 2.85 eV with the supercell's settings. These values leave out spin–orbit coupling, which narrows the ground state's gap by 0.31 eV. Unless it is said below, a deep level stays put while those edges move, so its depth changes by that edge's shift.", "With r²SCAN, VASP also relaxed the states that are stable or nearly so in a larger supercell, of 224 atoms whose images lie 15.2 Å apart, and corrected them likewise. That changed their energies by −0.21 eV at +2, −0.06 eV at +1 and −0.07 eV at 0. The results include those changes, while the structures, the relaxation that follows a capture and any other state's energy are the first cell's. Counting from the valence-band top, the first cell alone gave (+2/0) at 2.47 eV. A still larger cell might move the formation energy by up to as much again, either way.", "The level (+2/0) takes more than one electron at once (negative U), and there the charge +1 lies 0.28 eV higher.", "At a charge of +2, one O atom nearby moves 1.5 Å, to lie between two empty sites, and then has 1 Ta at 1.88 Å. At a charge of 0, its nearest Ta (at first 2.00 Å away) moves about 0.15 Å outwards, and its nearest Bi (at first 2.17 Å away) moves about 0.25 Å inwards.", "These energies put the crystal 4 meV per atom above its competing phases of other formulas, which is within the functional's error, so it is taken as level with them, which narrows the chemical potentials' range or fixes them.", "At a charge of 0 the defect can capture a hole from the valence-band top, which frees 2.26 eV. The atoms then move, by 8.8 amu^½ Å in mass-weighted distance, and give 0.99 eV to phonons, so the emission peaks at 1.27 eV. Of that relaxation, 0.25 eV is the correction for the cell's size, mostly for the ions' polarisation beyond it. The motion and its forces are only those within the cell. By the forces that set off that motion, the phonons' mean energy is 37 meV, and so the Huang–Rhys factor is 27. That makes the band 0.45 eV wide at half its height in the cold, and 0.57 eV at 300 K. The two states' parabolas cross 0.41 eV up, which is the classical barrier to capture without light. Any error in HSE06's gap passes into these energies. This capture is at the level (+1/0), 2.26 eV above the valence-band top and 1.28 eV below the conduction-band bottom. That isn't among the levels above, since the state at a charge of +1 misses being stable by 0.28 eV where it comes nearest. In that state, with one unpaired electron and 59% of the atoms' spin on one Bi, its nearest Ta (at first 2.00 Å away) moves about 0.15 Å outwards, and its nearest Bi (at first 2.17 Å away) moves about 0.1 Å inwards. Stiff modes rule the phonons' mean energy, and far softer ones the atoms' motion, so that Huang–Rhys factor can't be trusted. In our tests in GaN, this method's emission peaks were 0.15 to 0.9 eV too low.", "No run was made at a negative charge, since the search stops where PBEsol shows no level of the defect's own for more electrons, so such a state isn't ruled out.", "The levels on the other sites are only for information, and are from r²SCAN's energies in the first supercell, counted from HSE06's valence-band top. On O7 it costs 0.18 eV more in mid-gap, and has (+2/+1) at 1.35 eV; (+1/0) at 1.86 eV. On O2 it costs 1.35 eV more in mid-gap, and has (+2/0) at 2.50 eV. Another site is within 0.1 eV of the cheapest somewhere in the gap, and its donor and deepest levels may differ from the reported site's by over 0.25 eV, so the real crystal may have both sites' levels.", "O₂ is taken as no richer than at 1000 K and 1 bar, and all else is at 0 K. With the Fermi level less than 1.54 eV above the valence-band top its energy is below zero, so it would form until it had pushed the Fermi level back.", "Only the nearest neighbours are listed, so longer bonds may be left out. An element's sites are numbered in the order in which the structure lists them. In such a compound of Bi and Ta, HSE06's gap may be too wide as well as too narrow, and the levels' depths err with it. The edges' error also passes into the formation energies of charged states, and of those with a shallow or localised carrier.", "Another form of this crystal is 1 meV per atom lower, so this one may be unstable to a distortion that this supercell can't hold.", "The remaining notes are on the crystal's structure and ground state.", "The ground state's band edges weren't searched for again with spin–orbit coupling, so its gap with that may be too wide.", "Without spin–orbit coupling, a wide gap in r²SCAN of an oxide of Bi is typically within about 10% of the measured edge of absorption."]}, "run_times": {"this_property": ["Our DFT code, r²SCAN single point (56 atoms, 12 k-points): 10 s on 16 vCPUs (AMD EPYC).", "Our DFT code, HSE06 single point with band energies (56 atoms, 12 k-points, bands at 5 k-points): 8.0 min on 32 vCPUs (AMD EPYC).", "Our DFT code, r²SCAN single point with band energies (56 atoms, 25 k-points, bands at 4 k-points): 17 s on 16 vCPUs (AMD EPYC).", "Our DFT code, r²SCAN DFPT Γ-point phonons, permittivity and Born charges with their ground state (56 atoms, 25 k-points, further k-points of its own for the field's response): 9.6 min on 16 vCPUs (AMD EPYC).", "pydefect, finite-size charge corrections, 22 runs: 2 to 4 s each on 4 vCPUs, summing to 58 s.", "Its runs, timed or not, include those on the perfect crystal, and any on an element, but not those behind its hull of competing phases."]}}